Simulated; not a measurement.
{"formula": "SrCaZnAsP", "space_group": "Cmc2_1", "property": "second-order optical susceptibility", "method": {"name": "r²SCAN perturbation theory to third order, for the electrons at low frequency with the ions held", "program": "The DFT code, with our own scripts for the figures over directions", "known_error": "In our tests on CdTe, ZnGeP₂, GaAs and ZnO, whose gaps in r²SCAN are under 1.5 eV, the largest entries were 1.2, 1.2, 1.35 and 3.2 times those measured with infrared light (ZnO's by Zu et al., arXiv:2304.14532), and a smaller entry was far rougher."}, "notes": ["The response has local fields but no excitons, and keeps r²SCAN's own gap, which is about 1.1 eV on its k-mesh, though a mesh can miss the band edges.", "d is half of χ⁽²⁾, in Voigt's notation with x, y and z along a, b and c. Symmetry, and Kleinman's at low frequency, gives the entries that aren't listed, and all change sign in the inverted crystal.", "A powder's d is Kurtz and Perry's root mean square over orientations, which ignores phase matching. The largest d is a size, without its sign.", "The remaining notes are on the crystal's structure and ground state.", "The gap in r²SCAN is typically 20 to 30% too narrow, by our tests."], "values": {"powder_d_pm_per_V": 6.64, "largest_d_with_pump_and_harmonic_polarised_alike_pm_per_V": 12.4, "light_polarised_for_that_d": "along c", "d_pm_per_V": {"d33": 12.4, "d32": 4.83, "d31": -0.53}, "refractive_indices_for_light_polarised": {"along a": 2.994, "along b": 2.917, "along c": 2.931}, "miller_ratio_pm_per_V": 0.015}, "structure": {"cell": {"a": 4.223, "b": 16.565, "c": 6.88}, "sites": [["Sr", "4a", 0, 0.1988, 0], ["Ca", "4a", 0, 0.0244, 0.2975], ["Zn", "4a", 0, 0.4095, 0.1443], ["As", "4a", 0, 0.1642, 0.5471], ["P", "4a", 0, 0.443, 0.5058]], "relaxed_in": "r²SCAN", "starting_structure": "a calculated one from the Open Quantum Materials Database"}, "ground_state": {"method": "r²SCAN", "program": "dft", "energy_above_hull_meV_per_atom": 0, "magnetic_order": "none"}, "notes_on_the_results": {"notes": ["Miller's ratio is the powder's d over the cube of the mean linear susceptibility. The run bounds its own numerical error at 0.08 pm/V in an entry of d."]}, "run_times": {"this_property": ["r²SCAN DFPT Raman tensors and χ⁽²⁾ with their ground state (10 atoms, 48 k-points, 384-point k-mesh for the density and further k-points of its own for the field's response): 12 min on 16 vCPUs (Intel Xeon)."]}}